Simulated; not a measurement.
{"formula": "NaLiPtO3", "space_group": "P2_1/m", "property": "band gap", "method": {"name": "HSE06, without phonons or spin–orbit coupling, but for the values that name the coupling", "program": "dft", "known_error": "We have no test on such crystals, and in our tests on nine compounds of Pd, Pt or Ir without moments, none an oxide, fluoride or chloride, HSE06 missed the measured gap by 0.3 eV on average, either way."}, "notes": ["If this gap lies between the filled and the empty d levels of Pt, excitations within that shell can absorb light far below it.", "HSE06's band edges were sought on its k-mesh, at points where the ground state's bands lie at or near their edges, and where its own levels pointed to a narrower gap. So a place that symmetry doesn't fix is usually taken from those bands, and is only rough.", "The change that spin–orbit coupling makes to the gap is from HSE06 made self-consistent with it.", "Coordinates of k are in the reciprocal axes of the conventional cell."], "values": {"band_gap_eV": 3.3, "gap_type": "indirect", "valence_top_at": "zone-boundary point k = (0.5, 0, 0)", "conduction_bottom_at": "near k = (0.2, 0.33, 0.37)", "least_direct_gap_eV": 3.55, "least_direct_gap_at": "near k = (0.2, 0.33, 0.37)", "band_gap_with_spin_orbit_eV": 3.26, "least_direct_gap_with_spin_orbit_eV": 3.5}, "structure": {"cell": {"a": 5.575, "b": 3.137, "c": 7.707, "beta": 98.43}, "sites": [["Na", "2e", 0.1131, 0.25, 0.1829], ["Li", "2e", 0.826, 0.25, 0.4605], ["Pt", "2e", 0.3862, 0.25, 0.8308], ["O", "2e", 0.0763, 0.25, 0.6662], ["O", "2e", 0.5117, 0.25, 0.3056], ["O", "2e", 0.7074, 0.25, 0.015]], "relaxed_in": "r²SCAN", "starting_structure": "a calculated one from the Alexandria database"}, "ground_state": {"method": "r²SCAN", "program": "dft", "energy_above_hull_meV_per_atom": 87, "band_gap_eV": 1.94, "band_gap_with_spin_orbit_eV": 1.9, "magnetic_order": "none"}, "run_times": {"this_property": ["HSE06 single point with band energies, 2 runs (12 atoms): 11 s (30 k-points, bands at 2 k-points) and 16 s (72 k-points, bands at 7 k-points) on 16 vCPUs (Intel Xeon).", "HSE06+SOC single point with band energies (12 atoms, 30 k-points, bands at 2 k-points): 49 s on 16 vCPUs (Intel Xeon).", "Together these used 20 vCPU-minutes."]}}